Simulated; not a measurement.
{"formula": "Na3Mg2TcO6", "space_group": "C2/m", "property": "band gap", "method": {"name": "HSE06, without phonons or spin–orbit coupling", "program": "dft", "known_error": "In our one test on a magnet of a 4d or 5d metal HSE06's gap was about 2 eV wider than the measured one, and in 44 magnetic insulators of 3d metals it missed by 0.7 eV on average."}, "notes": ["The least direct gap is taken within one spin.", "HSE06's band edges were sought on its k-mesh, at points where the ground state's bands lie at or near their edges, and where its own levels pointed to a narrower gap. So a place that symmetry doesn't fix is usually taken from those bands, and is only rough.", "Coordinates of k are in the reciprocal axes of the conventional cell.", "The remaining notes are on the crystal's structure and ground state.", "r²SCAN can choose the wrong magnetic order, or give one to a crystal that really has none."], "caution": "Some of these results are doubtful; see the notes after them.", "values": {"band_gap_eV": 1.58, "gap_type": "indirect", "valence_top_at": "zone-boundary point k = (0.5, 0.5, 0)", "conduction_bottom_at": "near k = (0.23, 0.8, 0.34)", "least_direct_gap_eV": 1.62, "least_direct_gap_at": "zone-boundary point k = (0.5, 0.5, 0)"}, "structure": {"cell": {"a": 5.257, "b": 9.167, "c": 5.605, "beta": 108.27}, "sites": [["Na", "2a", 0, 0, 0], ["Na", "4g", 0, 0.3292, 0], ["Mg", "4h", 0, 0.1681, 0.5], ["Tc", "2d", 0, 0.5, 0.5], ["O", "4i", 0.2543, 0, 0.7003], ["O", "8j", 0.2265, 0.3411, 0.7042]], "relaxed_in": "r²SCAN", "starting_structure": "a calculated one from the Alexandria database"}, "ground_state": {"method": "r²SCAN", "program": "dft", "energy_above_hull_meV_per_atom": 1, "band_gap_eV": 0.2, "magnetic_order": "ferromagnetic"}, "notes_on_the_results": {"notes": ["Both edges belong to the majority spin.", "HSE06 can hold up moments and open a false gap in a compound of a 4d or 5d metal that is really a metal, as many ruthenates and molybdates are.", "The remaining notes are on the crystal's structure and ground state.", "A distortion to a lower symmetry strains the crystal by up to 0.6% and shifts atoms by up to 0.03 Å, which is averaged out in the structure that is given."]}, "run_times": {"this_property": ["HSE06 single point with band energies (12 atoms, 4×4×4 k-mesh, bands at 6 k-points, spin-polarised): 57 s on 16 vCPUs (Intel Xeon)."]}}